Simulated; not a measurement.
{"formula": "Ga2Se5", "space_group": "C2/m", "property": "spin–orbit splittings at the band edges", "method": {"name": "r²SCAN with spin–orbit coupling", "program": "dft", "known_error": "In our tests on 11 semiconductors with no atom heavier than tellurium, r²SCAN's split-off energies were typically 5% under the measured ones (in Carrier and Wei, arXiv:cond-mat/0403409), while its gaps are usually too narrow, and its spin splittings have had only one test against measurement (Sakano et al., arXiv:1205.3005)."}, "notes": ["The bands, and so the gap, were made self-consistent with spin–orbit coupling, with no atom moved.", "The crystal has an inversion, which with time reversal keeps every level twofold, so no band's spins are split.", "Coordinates of k are in the reciprocal axes of the conventional cell.", "The remaining notes are on the crystal's structure and ground state.", "The gap in r²SCAN+rVV10 is typically 20 to 30% too narrow, by our tests."], "values": {"r²SCAN_gap_without_the_coupling_eV": 1.42, "r²SCAN_gap_with_the_coupling_eV": 1.4, "valence_top_at": "zone-boundary point k = (0, 0, 0.5)", "conduction_bottom_at": "near k = (0.49, 0, −0.33)", "valence_spin_splitting_meV": 0, "valence_spin_splitting_coefficient_α_eV_Å": 0, "conduction_spin_splitting_meV": 0, "conduction_spin_splitting_coefficient_α_eV_Å": 0}, "structure": {"cell": {"a": 12.459, "b": 3.781, "c": 9.109, "beta": 125.78}, "sites": [["Ga", "4i", 0.3789, 0, 0.6026], ["Se", "2a", 0, 0, 0], ["Se", "4i", 0.1797, 0, 0.6031], ["Se", "4i", 0.4145, 0, 0.115]], "relaxed_in": "r²SCAN+rVV10", "starting_structure": "a calculated one from the Open Quantum Materials Database"}, "ground_state": {"method": "r²SCAN+rVV10", "program": "dft", "energy_above_hull_meV_per_atom": 33, "magnetic_order": "none"}, "notes_on_the_results": {"notes": ["Without the coupling, neither edge is a threefold level that lies clear of the other bands, so no split-off energy is given.", "The remaining notes are on the crystal's structure and ground state.", "An estimate puts this formula's other structure higher. It rests on a stored DFT result in the DFT code's r²SCAN+D4, shifted by a fit to the scale of the DFT code's r²SCAN+rVV10. Only the shift depends on a structure that a learned potential relaxed."]}, "run_times": {"this_property": ["r²SCAN single point, 2 runs (7 atoms): 4 s (60 k-points) and 13 s (225 k-points) on 4 vCPUs (Intel Xeon).", "r²SCAN single point with band energies, 3 runs (7 atoms, 60 k-points): from 6 s (bands at 30 k-points) to 17 s (bands at 116 k-points) on 4 vCPUs (Intel Xeon), summing to 32 s.", "r²SCAN+SOC single point with band energies (7 atoms, 60 k-points, with a search for the band edges): 3.2 min on 16 vCPUs (Intel Xeon).", "Together these used 54 vCPU-minutes."]}}